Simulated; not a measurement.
{"formula": "Lu2Ru2O7", "space_group": "Fd-3m", "property": "vacancy", "of": {"defect": "Lu vacancy", "charge": 0}, "method": {"name": "r²SCAN supercell, relaxed in a fixed cell", "program": "dft", "known_error": "In 25 pure metals the vacancy's energy was 0.3 eV from the measured one on average and up to 1.1 eV off, and five vacancies other than O's in compounds with a gap were 0.2 to 1.1 eV too low; no alloy or metallic compound was checked, and of magnetic compounds only two oxides, whose O vacancies were 0.3 and 0.9 eV too high."}, "notes": ["It is in an antiferromagnetic supercell of 88 atoms that repeats every 10.1 Å.", "In the compound the chemical potential of Lu is at most its element's, and wherever it is lower, the vacancy costs less by as much.", "This functional tends to spread holes that may really be localised, with a distortion and a deep level, and no starting structure was made to localise a single one.", "Only the neutral defect was calculated, though in a crystal with a gap a charged one may cost less.", "The remaining notes are on the crystal's structure and ground state.", "r²SCAN can choose the wrong magnetic order, or give one to a crystal that really has none."], "caution": "Some of these results are doubtful; see the notes after them.", "structure": {"origin_choice": 2, "cell": {"a": 10.051}, "sites": [["Lu", "16c", 0, 0, 0], ["Ru", "16d", 0.5, 0.5, 0.5], ["O", "8a", 0.125, 0.125, 0.125], ["O", "48f", 0.4111, 0.125, 0.125]], "relaxed_in": "r²SCAN", "starting_structure": "a calculated one from the Materials Project"}, "values": {"formation_energy_with_its_atom_put_in_its_element_eV": 9.2, "the_same_with_no_atom_moved_eV": 11.63, "element_as": "hcp Lu (space group P6_3/mmc, ferromagnetic in r²SCAN, unlike the real metal; the moments lower that metal by about 25 meV per Lu atom)", "change_of_net_moment_muB": 2.8}, "ground_state": {"method": "r²SCAN", "program": "dft", "energy_above_hull_meV_per_atom": 0, "magnetic_order": "antiferromagnetic", "kind_of_order_is_decided_in_this_method": false}, "notes_on_the_results": {"notes": ["In the unrelaxed cell, electrons or holes crowd the bands, for which our own rough estimate has taken 0.26 eV off. Without such corrections, relaxing gains 2.53 eV.", "Relaxing moves the nearest atoms: 8 O by 0.07 to 0.28 Å outwards.", "The crystal's gap in r²SCAN is 0.12 eV, and the vacancy leaves 3.0 holes in the valence band or near it. Electrons or holes crowd the band of so small a cell, and an estimate of that, 0.16 eV, has been taken off the energy. Even so, the vacancy's energy can lie 0.5 eV from a lone one's.", "A learned potential (PET-OMat) gave DFT its first guess, and found no other low minimum by pushing the atoms around this vacancy. Four further starting structures for DFT had a new bond between two of the vacancy's anions. Those gave no clearly lower form. Also relaxed: the same site from a starting structure with bonded anions, 3.95 eV higher (its largest move is O's 1.25 Å and its shortest new contact is O–O at 1.46 Å); the same site from a starting structure with bonded anions, 4.05 eV higher (its largest move is O's 1.26 Å and its shortest new contact is O–O at 1.46 Å); the same site from a starting structure with bonded anions, 4.09 eV higher (its largest move is O's 0.57 Å and its shortest new contact is O–O at 1.49 Å); the same site from a starting structure with bonded anions, 4.32 eV higher.", "The remaining notes are on the crystal's structure and ground state.", "The magnetic order is undecided, since the states that were compared may fill their orbitals differently.", "In its magnetic order, a distortion shifts atoms by up to 0.02 Å, which is averaged out in the structure that is given.", "Without a U, the gap in r²SCAN of a compound with moments on an open d shell can be several times too narrow.", "The ground state leaves out spin–orbit coupling, which is strong on Ru, and can change or remove the moments, and with them the order and any gap."]}, "run_times": {"this_property": ["The learned potential PET-OMat, relaxations of a supercell with a vacancy (87 atoms, 1 defect position): 56 s on 16 vCPUs (Intel Xeon).", "r²SCAN relaxation in a fixed cell, 6 runs (16 k-points, spin-polarised): from 2.9 min (88 atoms, 5 steps) to 11 min (87 atoms, 14 steps) on 16 vCPUs, summing to 38 min.", "r²SCAN single point, 8 runs (spin-polarised): from 17 s (44 atoms, 32 k-points) to 3.9 min (87 atoms, 36 k-points) on 16 vCPUs, summing to 18 min.", "Together these used 15 vCPU-hours.", "Its runs, timed or not, include those on the perfect crystal, but not any shared ones behind its element's energy."]}}